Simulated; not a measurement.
{"formula": "C6H5N2Cl", "space_group": "P-1", "property": "effective masses", "method": {"name": "r²SCAN+rVV10 without spin–orbit coupling or phonons, as the bare bands' conductivity masses, averaged over each edge's carriers at 300 K", "program": "The DFT code and BoltzTraP2 26.3.1"}, "notes": ["A carrier's mass is the harmonic mean over directions.", "The distance to the next band is the least at one k-point, among the states within 0.1 eV of the edge.", "Coordinates of k are in the reciprocal axes of the conventional cell.", "The remaining notes are on the crystal's structure and ground state.", "In a crystal of molecules, the gap in r²SCAN+rVV10 was typically 35 to 45% narrower than by G₀W₀ in our tests."], "structure": {"cell": {"a": 6.291, "b": 7.283, "c": 8.121, "alpha": 64.29, "beta": 69.93, "gamma": 76.06}, "sites": [["C", "2i", 0.1102, 0.1821, 0.1339], ["C", "2i", 0.1129, 0.7236, 0.8616], ["C", "2i", 0.1416, 0.6792, 0.5805], ["C", "2i", 0.1991, 0.1631, 0.2741], ["C", "2i", 0.2113, 0.6933, 0.0072], ["C", "2i", 0.2403, 0.6524, 0.7185], ["H", "2i", 0.1493, 0.2145, 0.516], ["H", "2i", 0.2104, 0.1294, 0.0212], ["H", "2i", 0.2298, 0.6323, 0.4626], ["H", "2i", 0.3691, 0.0899, 0.2841], ["H", "2i", 0.4112, 0.5764, 0.7142], ["N", "2i", 0.0715, 0.231, 0.4115], ["N", "2i", 0.2942, 0.6595, 0.1256], ["Cl", "2i", 0.3202, 0.1841, 0.6804]], "relaxed_in": "r²SCAN+rVV10", "starting_structure": "a measured one from the Crystallography Open Database"}, "values": {"electron_mass_mₑ": 14, "electron_masses_by_direction_mₑ": {"at 13° from a": 8.6, "at 13° from the normal to the ac plane": 16, "at 20° from the normal to the ab plane": 34}, "electron_density_of_states_mass_mₑ": 17, "effective_density_of_conduction_states_at_300_K_per_cm3": 1.8e+21, "conduction_bottom_at": "near k = (−0.38, 0.15, 0.07)", "distance_to_the_next_conduction_band_eV": 0.0, "hole_mass_mₑ": 9.5, "hole_masses_by_direction_mₑ": {"at 14° from [1−1−1]": 4.5, "at 20° from [11−1]": 20, "at 12° from [1−11]": 25}, "hole_density_of_states_mass_mₑ": 12, "effective_density_of_valence_states_at_300_K_per_cm3": 9.9e+20, "valence_top_at": "near k = (−0.19, 0.18, 0.4)", "distance_to_the_next_valence_band_eV": 0.0}, "ground_state": {"method": "r²SCAN+rVV10", "program": "dft", "energy_above_hull_meV_per_atom": 303, "magnetic_order": "none"}, "notes_on_the_results": {"notes": ["The remaining notes are on the crystal's structure and ground state.", "Its volume ends 11% smaller than in the measured structure from which it began. The calculation leaves out thermal and zero-point expansion."], "on_the_method": {"known_error": "We have no test on crystals of molecules or on bands as narrow as its electrons' and holes', whose masses depend strongly on the functional, and whose real carriers often hop as small polarons."}}, "run_times": {"this_property": ["r²SCAN+rVV10 single point with band energies, 6 runs (28 atoms, 36 k-points): from 5 s (bands at 2 k-points) to 16 s (bands at 320 k-points) on 16 vCPUs (AMD EPYC), summing to 60 s.", "BoltzTraP2, band interpolation and Boltzmann transport (28 atoms, 8 bands, 486 irreducible k-points): 8 s on 4 vCPUs (AMD EPYC).", "Together these used 17 vCPU-minutes."]}}